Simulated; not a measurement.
{"formula": "FeSb2Se4", "space_group": "C2/m", "property": "a calculation that gave no result", "of": {"calculation": "the dielectric response"}, "method": {"name": "the dielectric response, for the crystal as relaxed in r²SCAN+rVV10", "program": "dft"}, "notes": ["Perturbation theory here doesn't take r²SCAN+rVV10 with spin. So this calculation moves atoms for the vibrations and the Born charges, and takes the electronic permittivity from HSE06, or failing that from PBEsol. It also repeats the whole in PBEsol, for comparison.", "The remaining notes are on the crystal's structure and ground state.", "Without a U, the gap in r²SCAN+rVV10 of a compound with moments on an open d shell can be several times too narrow.", "r²SCAN+rVV10 can choose the wrong magnetic order, or give one to a crystal that really has none."], "structure": {"cell": {"a": 12.862, "b": 3.981, "c": 15.284, "beta": 115.06}, "sites": [["Fe", "2a", 0, 0, 0], ["Fe", "2d", 0, 0.5, 0.5], ["Sb", "4i", 0.1472, 0, 0.3767], ["Sb", "4i", 0.2225, 0, 0.8689], ["Se", "4i", 0.153, 0, 0.5512], ["Se", "4i", 0.1551, 0, 0.1693], ["Se", "4i", 0.3877, 0, 0.0438], ["Se", "4i", 0.4861, 0, 0.3264]], "relaxed_in": "r²SCAN+rVV10", "starting_structure": "a calculated one from the Open Quantum Materials Database"}, "ground_state": {"method": "r²SCAN+rVV10", "program": "dft", "energy_above_hull_meV_per_atom": 39, "magnetic_order": "antiferromagnetic"}, "notes_on_the_results": {"notes": ["The electrons did not reach self-consistency."]}, "run_times": {"this_calculation": ["r²SCAN+rVV10 single point with Berry-phase polarisation, with its SCF unconverged, 2 runs (28 atoms, 90 k-points, spin-polarised): 6.8 to 16 min each on 16 vCPUs (AMD EPYC)."]}}